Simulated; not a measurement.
{"formula": "Sc8CoCu2", "space_group": "C2/m", "property": "magnetic moments under pressure", "method": {"name": "r²SCAN, from cells of slightly less and more volume with the shape and atoms relaxed, at 0 K", "program": "dft", "known_error": "In our tests of r²SCAN on three strongly magnetic metals, the net moment's fall with pressure was within 12% of the measured one in two of them, but three times too small in YFe₂, and in 29 crystals whose d ln m/d ln V was 1 or more, another meta-GGA found no magnetic order in half, and typically differed by a factor of two in the rest."}, "notes": ["The remaining notes are on the crystal's structure and ground state.", "r²SCAN puts the magnetic metals Cr, Fe and Co too low in energy beside many of their compounds, so one that has been made can seem unstable, most of all where that element is among its competing phases.", "r²SCAN can give a metal moments that are too large, or that the real one lacks, and can choose the wrong order."], "structure": {"cell": {"a": 15.764, "b": 4.738, "c": 6.216, "beta": 108.69}, "sites": [["Sc", "4i", 0.0935, 0, 0.442], ["Sc", "4i", 0.1663, 0, 0.9716], ["Sc", "4i", 0.3041, 0, 0.6929], ["Sc", "4i", 0.47, 0, 0.2084], ["Co", "2a", 0, 0, 0], ["Cu", "4i", 0.3173, 0, 0.2922]], "relaxed_in": "r²SCAN", "starting_structure": "a calculated one from the Alexandria database"}, "values": {"log_moment_slope_with_log_volume": 2.16, "hydrostatic_bulk_modulus_GPa": 71.1}, "ground_state": {"method": "r²SCAN", "program": "dft", "energy_above_hull_meV_per_atom": 2, "magnetic_order": "ferromagnetic"}, "notes_on_the_results": {"notes": ["With 2% less and more volume (steps of 0.02 in ln V), and the shape and atoms relaxed, in the same magnetic order, the pressure changes by +1.47 and −1.37 GPa, which is a bulk modulus of 71.1 GPa. Each 1% of volume changes a by 0.37%, b by 0.31% and c by 0.30%, and the angles too.", "The integral of the spin density's size, which is 0.24 μB per atom, changes by −4.58% when squeezed and by +4.06% when stretched, so d ln m/d ln V is 2.16. The net moment changes by −0.007 and +0.008 μB per formula unit."]}, "run_times": {"this_property": ["r²SCAN relaxation in a fixed cell, 7 runs (11 atoms, 432 k-points, spin-polarised): from 44 s (1 step) to 1.7 min (4 steps) on 16 vCPUs (AMD EPYC), summing to 8.7 min."]}}